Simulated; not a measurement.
{"formula": "Li2HfI6", "space_group": "R-3", "property": "effective masses", "method": {"name": "r²SCAN+rVV10 without spin–orbit coupling or phonons, as the bare bands' conductivity masses, averaged over each edge's carriers at 300 K", "program": "The DFT code and BoltzTraP2 26.3.1", "known_error": "In our tests against HSE06 with spin–orbit coupling, r²SCAN's mean masses were 8% off for the electrons of 12 semiconductors and 13% off for the holes of nine, which were mostly too light."}, "notes": ["A carrier's mass is the harmonic mean over directions.", "The distance to the next band is the least at one k-point, among the states within 0.1 eV of the edge.", "Spin–orbit coupling on its heavy atoms can change the masses markedly.", "Coordinates of k are in the reciprocal axes of the conventional cell.", "The remaining notes are on the crystal's structure and ground state.", "The gap of a halide in r²SCAN+rVV10 is typically 25 to 35% too narrow, by our tests.", "With spin–orbit coupling a gap in r²SCAN+rVV10 is usually too narrow, so it needn't be nearer the real one than the gap without."], "structure": {"cell": {"a": 7.196, "c": 20.359}, "sites": [["Li", "6c", 0, 0, 0.3327], ["Hf", "3a", 0, 0, 0], ["I", "18f", 0.0019, 0.3223, 0.0818]], "relaxed_in": "r²SCAN+rVV10", "starting_structure": "a calculated one, made by putting other elements into a structure from the Materials Project or the Crystallography Open Database and relaxing it with the learned potential PET-OMat"}, "values": {"electron_mass_mₑ": 2.1, "electron_masses_by_direction_mₑ": {"in the ab plane": 1.6, "along c": 8.4}, "electron_density_of_states_mass_mₑ": 5.0, "effective_density_of_conduction_states_at_300_K_per_cm3": 2.8e+20, "conduction_bottom_at": "zone-boundary point k = (0.5, 0, 0.5)", "distance_to_the_next_conduction_band_eV": 0.08, "hole_mass_mₑ": 1.1, "hole_masses_by_direction_mₑ": {"in the ab plane": 2.3, "along c": 0.57}, "hole_density_of_states_mass_mₑ": 1.8, "effective_density_of_valence_states_at_300_K_per_cm3": 5.8e+19, "valence_top_at": "Γ", "distance_to_the_next_valence_band_eV": 0.0}, "ground_state": {"method": "r²SCAN+rVV10", "program": "dft", "energy_above_hull_meV_per_atom": 0, "magnetic_order": "none"}, "run_times": {"this_property": ["r²SCAN+rVV10 single point with band energies (9 atoms, 50 k-points, bands at 36 k-points): 19 s on 4 vCPUs (Intel Xeon).", "r²SCAN+rVV10 single point with band energies, 5 runs (9 atoms, 50 k-points): from 8 s (bands at 274 k-points) to 19 s (bands at 267 k-points) on 16 vCPUs (AMD EPYC), summing to 68 s.", "BoltzTraP2, band interpolation and Boltzmann transport (9 atoms, 8 bands, 665 irreducible k-points): 20 s on 4 vCPUs (Intel Xeon).", "Together these used 21 vCPU-minutes."]}}